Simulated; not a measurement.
{"formula": "CsPbPS4", "space_group": "Pnma", "property": "lattice thermal conductivity", "of": {"temperature_K": 300}, "method": {"name": "harmonic phonons by finite displacements in r²SCAN+rVV10", "program": "Our DFT code for the forces and phonopy 4.13 for the interpolation, with our own scripts for the force constants and sums", "known_error": "In our tests of r²SCAN, 11 of 136 crystals with a measured structure had an imaginary mode, and in 7 crystals whose lowest mode was at 20i to 73i cm⁻¹, VASP's lay within 9 cm⁻¹ of it."}, "notes": ["The vibrations are calculated without spin–orbit coupling, which can shift them with such heavy atoms.", "The remaining notes are on the crystal's structure and ground state.", "The gap in r²SCAN+rVV10 is typically 20 to 30% too narrow, by our tests.", "With spin–orbit coupling a gap in r²SCAN+rVV10 is usually too narrow, so it needn't be nearer the real one than the gap without."], "caution": "Some of these results are doubtful; see the notes after them.", "values": {"conductivity_W_per_m_K": null}, "structure": {"cell": {"a": 17.941, "b": 6.77, "c": 6.357}, "sites": [["Cs", "4c", 0.2066, 0.25, 0.0453], ["Pb", "4c", 0.484, 0.25, 0.7907], ["P", "4c", 0.4057, 0.25, 0.2815], ["S", "4c", 0.0181, 0.25, 0.1544], ["S", "4c", 0.3439, 0.25, 0.5492], ["S", "8d", 0.1169, 0.5055, 0.6028]], "relaxed_in": "r²SCAN+rVV10", "starting_structure": "a measured one from the Crystallography Open Database"}, "ground_state": {"method": "r²SCAN+rVV10", "program": "our DFT code", "energy_above_hull_meV_per_atom": 0, "magnetic_order": "none"}, "notes_on_the_results": {"notes": ["No conductivity was calculated, since the Boltzmann equation needs every phonon to be real.", "There are imaginary modes at 4 of the 8 wavevectors that were calculated. The lowest calculated mode is 38i cm⁻¹ at Γ. It has 52% of its kinetic energy on S and 40% on Pb, and moves the atoms mostly along b. S moves furthest. So the crystal would distort at 0 K, unless zero-point motion prevents it. Heat can make such a structure stable, which harmonic phonons can't show."]}, "run_times": {"this_property": ["Our DFT code, r²SCAN+rVV10 single point, 110 runs: from 14 s (28 atoms, 32 k-points) to 62 s (56 atoms, 16 k-points) on 16 vCPUs, summing to 52 min.", "Our DFT code, r²SCAN DFPT permittivity and Born charges with their ground state (28 atoms, 18 k-points, further k-points of its own for the field's response): 47 s on 16 vCPUs (AMD EPYC).", "phonopy, phonon spectrum and thermal properties from given force constants (28 atoms): 5 s on 4 vCPUs (AMD EPYC).", "phonopy, phonon density of states from given force constants (28 atoms): 2 s on 4 vCPUs (AMD EPYC).", "Together these used 14 vCPU-hours."]}}